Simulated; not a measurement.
{"series": "Films of ScGe (space group Cmcm) with diffuse faces", "what_changes": "the face and the current's direction", "about": "These values are gathered from the members' own records, and the series may have further members that aren't given here. A pair of members is compared in the methods that have both. The methods disagree on it if two put it in opposite orders, each by more than any stated margin, and it's otherwise too close to tell if one is within that margin. Signs are counted likewise. A percentage is null where the mean size is within the margin. Agreement between methods doesn't show that they're right.", "quantities": [{"quantity": "the resistivity at 10 nm and 295 K, in µΩ cm", "methods_and_checks": ["Plane-wave PAW DFT, on perfect crystals, each at its functional's own 0 K lattice. Each film or square line is a flawless single crystal at 295 K, with the bulk's bands, and with walls that are assumed to scatter every electron diffusely. Grain boundaries, liners, surface states and confinement are left out, so the narrowest widths only show that model's limit. It's solved in the relaxation-time approximation, in which each state takes the transport time of the nearest patch of the Fermi surface in the bulk's full Boltzmann solution for scattering by phonons. A mean is over 192 evenly spread orientations, as for long grains in series. This model passed its lab check on elemental metals' films. With diffuse faces the main method differed from 16 measured rises in resistivity of thin single-crystal films, of 6 elemental metals and nearly all from one laboratory, by 39% on average (12 too low), where our limit for passing is 50%, and gave about half of the one magnet's. It differed from 12 less certain values by a factor of 1.5 on average. An earlier study of this model missed a stricter limit on more films. Lines are unchecked. No compound has a firm check. The indices count a conventional cell whose a, b and c are 4.01, 10.08 and 3.77 Å."], "members": [{"member": "(001), with the current along [100]", "r²SCAN": 111.0, "PBEsol": 101.0, "RPBE": 113.0}, {"member": "(001), with the current at right angles to [100]", "r²SCAN": 62.1, "PBEsol": 57.2, "RPBE": 64.4}, {"member": "(100), with the current along [001]", "r²SCAN": 12.7, "PBEsol": 11.5, "RPBE": 13.6}, {"member": "(100), with the current at right angles to [001]", "r²SCAN": 41.4, "PBEsol": 38.0, "RPBE": 44.2}, {"member": "(010), with the current along [001]", "r²SCAN": 13.9, "PBEsol": 12.7, "RPBE": 14.8}, {"member": "(010), with the current at right angles to [001]", "r²SCAN": 84.2, "PBEsol": 76.5, "RPBE": 88.5}, {"member": "(110), with the current along [001]", "r²SCAN": 13.0, "PBEsol": 11.8, "RPBE": 13.9}, {"member": "(110), with the current at right angles to [001]", "r²SCAN": 48.6, "PBEsol": 44.5, "RPBE": 51.4}, {"member": "(101), with the current along [10-1]", "r²SCAN": 55.9, "PBEsol": 50.6, "RPBE": 58.2}, {"member": "(101), with the current at right angles to [10-1]", "r²SCAN": 52.9, "PBEsol": 48.5, "RPBE": 55.3}, {"member": "(011), with the current along [100]", "r²SCAN": 107.0, "PBEsol": 97.5, "RPBE": 110.0}, {"member": "(011), with the current at right angles to [100]", "r²SCAN": 51.7, "PBEsol": 47.3, "RPBE": 53.7}, {"member": "(111), with the current along [1-10]", "r²SCAN": 58.0, "PBEsol": 52.9, "RPBE": 60.5}, {"member": "(111), with the current at right angles to [1-10]", "r²SCAN": 49.4, "PBEsol": 45.0, "RPBE": 51.7}], "agreement": {"margin": 0.5, "all methods": {"on_each_member's_sign": {"agree": 14, "disagree": 0}, "on_each_pair's_order": {"agree": 89, "disagree": 0, "too_close_to_tell": 2}}, "PBEsol against r²SCAN": {"on_each_member's_sign": {"agree": 14, "disagree": 0}, "on_each_pair's_order": {"agree": 89, "disagree": 0, "too_close_to_tell": 2}, "mean_difference": -4.77, "mean_absolute_difference_as_percent_of_the_mean_size": 8.8, "mean_absolute_difference_in_changes_between_members_as_percent_of_their_mean_size": 9.0}, "RPBE against r²SCAN": {"on_each_member's_sign": {"agree": 14, "disagree": 0}, "on_each_pair's_order": {"agree": 89, "disagree": 0, "too_close_to_tell": 2}, "mean_difference": 2.24, "mean_absolute_difference_as_percent_of_the_mean_size": 4.1, "mean_absolute_difference_in_changes_between_members_as_percent_of_their_mean_size": 2.9}}}]}